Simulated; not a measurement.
{"material": "amorphous Ga₂Zn₂O₅ on monolayer MoS₂", "family": "amorphous insulators on monolayer channels", "design": {"channel": "MoS2", "host": "Ga", "guest": "Zn", "share": 0.5, "nitrogen": 0}, "what": "one periodic stack of amorphous Ga₂Zn₂O₅ and monolayer MoS₂, with two interfaces", "formula": "Ga32Mo12Zn32H8O84S24", "method": "A stack is periodic, with one perfect trigonal prismatic sheet of 12 formula units between the two faces of a film of the insulator. The film was melted and quenched alone by the learned potential PET-MAD, with every mass set to 25 u, and four hydrogens on each face, which extra anions balance (two H₂O in an oxide). Restraints kept it within 21 Å, the anions apart, and each hydrogen on an anion near its face. That potential, with D3's dispersion, laid the sheet on the film and set the stack's height. Then r²SCAN+rVV10 relaxed its atoms for up to about eight steps at Γ, and r²SCAN at one other k-point lined up the sheet and the film's middle by the potentials at their atoms. The insulator's edges are medians over 6 cells of the glass alone, which PET-MAD quenched and r²SCAN relaxed. They are from PBE0 with 1/ε∞ of exact exchange, in one snapshot of PET-MAD's zero-point and 300 K vibrations. The sheet is cut from the 2H crystal, as r²SCAN+rVV10 relaxes that. Its edges are the free sheet's in HSE06, each moved as spin–orbit coupling moves r²SCAN's. The code is our DFT code, but for the crystal, the spin–orbit shifts and the glass's ε∞, which are VASP's.", "check_against_measurements": {"summary": "This method failed its check, against 20 barriers for holes by photoemission on MoS₂ and WS₂ of one or more layers. A change of insulator was 1.31 eV off (root mean square), where 0.5 was allowed and predicting no change gives 1.28. The values were 1.0 eV off, and the worst, one each of TiO₂ and ZnO, 2.5 eV. Three changes of channel on silica were 0.95 eV off, against 0.57. Six conduction edges by internal photoemission were from 0.4 eV too low to 1.4 eV too high. These figures are from before hydrogen was tethered to the anions in the melt. The channel's gap, which the barrier for electrons subtracts, is unchecked, as are the density, the permittivity and the bonds.", "properties": {}}, "caveats": ["The barriers rest on the dipoles of the film's faces, which the potential and the assumed amount of hydrogen set, and the standard errors leave that out. The potential feels no long-range field, and nothing keeps a film unpolarised. So a stack's barriers are for the film's middle, between faces whose own can differ by 2 eV. An insulator that is grown on a sheet may meet it quite differently, and its screening of the sheet's gap isn't included.", "A stack has a gap if r²SCAN gives it over 0.3 eV at its one k-point. The others are averaged in, and the mean is unsound if they are the majority.", "By our own rule, a cell is partly crystallised if its cations' strongest Bragg peak is over half a perfect crystal's. Glassy ones have 0.15 to 0.4 of it, and some lie between.", "The hybrid's gaps of these glasses can miss those of real films by about 2 eV either way. Silica's is 9.9 eV against a measured 8.9 (Afanas'ev and Stesmans, 2000).", "The quick quench leaves defects in some films, such as molecules of water, or silicon with under four anions."], "against_photoemission": "This very pair wasn't compared. In the check's ZnO on multilayer MoS₂, the barrier for holes is 2.50 eV below one group's measured value. This design may miss by another amount.", "this_stack": {"electron_barrier_ev": 0.787, "hole_barrier_ev": 0.981, "r2scan_gap_at_one_k_point_ev": 1.877}, "mean_of_all_stacks": {"electron_barrier_ev": 0.514, "hole_barrier_ev": 1.256, "percent_with_a_gap": 100.0}, "partly_crystallised": false, "strongest_bragg_peak_of_the_cations": 0.208, "closest_pair_across_without_hydrogen": {"atoms": "S–O", "angstrom": 3.08}, "hydrogens_on_no_anion": 0, "oxygens_with_two_or_more_hydrogens": 0, "quench_ps": 15.9, "structure_from_learned_potential": {"lattice_angstrom": [[11.0, 0.0, 0.0], [-5.5, 9.526, 0.0], [0.0, 0.0, 26.586]], "sites_fractional": [["Mo", 0.1773, 0.6788, 0.0567], ["S", 0.8441, 0.345, 0.9982], ["S", 0.8433, 0.3449, 0.1152], ["Mo", 0.344, 0.0124, 0.0566], ["S", 0.0107, 0.6792, 0.9981], ["S", 0.0105, 0.6789, 0.1148], ["Mo", 0.1776, 0.1794, 0.0568], ["S", 0.8424, 0.8462, 0.0002], ["S", 0.8449, 0.8465, 0.116], ["Mo", 0.3447, 0.5131, 0.057], ["S", 0.0099, 0.1786, 0.9988], ["S", 0.0112, 0.1802, 0.1157], ["Mo", 0.5109, 0.846, 0.0573], ["S", 0.1773, 0.512, 0.9985], ["S", 0.1773, 0.5127, 0.1154], ["Mo", 0.5108, 0.3457, 0.0567], ["S", 0.177, 0.0122, 0.9981], ["S", 0.1777, 0.0122, 0.115], ["Mo", 0.6774, 0.679, 0.058], ["S", 0.3444, 0.3462, 0.9981], ["S", 0.3456, 0.3473, 0.1151], ["Mo", 0.8436, 0.013, 0.0577], ["S", 0.5129, 0.6798, 0.9994], ["S", 0.5111, 0.6803, 0.116], ["Mo", 0.6768, 0.1788, 0.0568], ["S", 0.3442, 0.8454, 0.9984], ["S", 0.3432, 0.8461, 0.1153], ["Mo", 0.8437, 0.5116, 0.0566], ["S", 0.5106, 0.1792, 0.9982], ["S", 0.5102, 0.1793, 0.1151], ["Mo", 0.0107, 0.8457, 0.0568], ["S", 0.6772, 0.5134, 0.9987], ["S", 0.6771, 0.5113, 0.1156], ["Mo", 0.0105, 0.3455, 0.057], ["S", 0.6775, 0.0121, 0.9986], ["S", 0.6769, 0.0136, 0.1158], ["Zn", 0.3691, 0.3378, 0.4806], ["O", 0.4142, 0.9363, 0.5741], ["Ga", 0.7263, 0.5654, 0.3025], ["O", 0.8165, 0.391, 0.3862], ["Zn", 0.3911, 0.0207, 0.8032], ["Zn", 0.7931, 0.2232, 0.4213], ["Ga", 0.1842, 0.6978, 0.816], ["O", 0.2736, 0.154, 0.5257], ["O", 0.3227, 0.5379, 0.6826], ["Zn", 0.2519, 0.537, 0.7475], ["O", 0.1805, 0.956, 0.3204], ["Ga", 0.3129, 0.8976, 0.3245], ["O", 0.9961, 0.0022, 0.7015], ["O", 0.694, 0.3773, 0.2907], ["Zn", 0.4924, 0.3659, 0.7906], ["Zn", 0.3702, 0.2721, 0.5846], ["Ga", 0.3817, 0.1362, 0.6985], ["O", 0.9499, 0.1972, 0.4386], ["Zn", 0.2373, 0.7164, 0.4478], ["O", 0.3687, 0.4138, 0.4104], ["O", 0.5692, 0.3932, 0.4779], ["O", 0.4853, 0.0518, 0.302], ["Zn", 0.3099, 0.9949, 0.5276], ["O", 0.2111, 0.3026, 0.7346], ["O", 0.1653, 0.8129, 0.5042], ["O", 0.6399, 0.5393, 0.3634], ["Zn", 0.3055, 0.3623, 0.2503], ["O", 0.684, 0.6781, 0.2662], ["O", 0.7274, 0.9772, 0.6258], ["O", 0.5269, 0.148, 0.6624], ["O", 0.6114, 0.746, 0.4229], ["O", 0.7568, 0.744, 0.5411], ["Ga", 0.5585, 0.0227, 0.6223], ["O", 0.1139, 0.8363, 0.2273], ["O", 0.6225, 0.7945, 0.7107], ["O", 0.0089, 0.436, 0.7351], ["O", 0.0446, 0.9817, 0.7991], ["Ga", 0.2195, 0.5505, 0.3243], ["Zn", 0.5726, 0.9409, 0.7256], ["O", 0.589, 0.5111, 0.7334], ["Zn", 0.8106, 0.8857, 0.293], ["O", 0.6261, 0.0372, 0.4025], ["Ga", 0.2593, 0.804, 0.6864], ["Zn", 0.6463, 0.0287, 0.3241], ["O", 0.2197, 0.6157, 0.5602], ["Ga", 0.0232, 0.2034, 0.3102], ["O", 0.7554, 0.1135, 0.725], ["O", 0.4397, 0.6911, 0.8899], ["Ga", 0.1837, 0.4323, 0.553], ["Zn", 0.3165, 0.2638, 0.3625], ["O", 0.2233, 0.9487, 0.7008], ["O", 0.9224, 0.6633, 0.7347], ["O", 0.8856, 0.8913, 0.3629], ["O", 0.783, 0.7224, 0.6522], ["O", 0.8112, 0.6278, 0.4599], ["O", 0.5577, 0.0008, 0.7925], ["O", 0.2276, 0.1866, 0.2131], ["Zn", 0.9789, 0.0438, 0.4123], ["O", 0.8021, 0.4592, 0.6709], ["O", 0.6326, 0.8829, 0.2837], ["Ga", 0.4636, 0.0612, 0.4139], ["Ga", 0.9874, 0.5606, 0.6965], ["O", 0.9806, 0.0497, 0.2712], ["Zn", 0.8736, 0.1542, 0.5056], ["O", 0.987, 0.3281, 0.5548], ["O", 0.0183, 0.5171, 0.3215], ["O", 0.7194, 0.1841, 0.5942], ["O", 0.4119, 0.7805, 0.4802], ["O", 0.8904, 0.5774, 0.5601], ["Ga", 0.6072, 0.6746, 0.7618], ["Zn", 0.7747, 0.7869, 0.4648], ["Zn", 0.8428, 0.6059, 0.8114], ["Zn", 0.8862, 0.7398, 0.593], ["O", 0.2162, 0.7063, 0.746], ["O", 0.7644, 0.2799, 0.4897], ["O", 0.2437, 0.7235, 0.2925], ["O", 0.4761, 0.2136, 0.3812], ["O", 0.1616, 0.3815, 0.2888], ["O", 0.0756, 0.9003, 0.5876], ["Zn", 0.1197, 0.0089, 0.6463], ["O", 0.1961, 0.5235, 0.8221], ["Ga", 0.715, 0.8786, 0.5639], ["Zn", 0.1366, 0.0171, 0.2551], ["O", 0.571, 0.3342, 0.5711], ["O", 0.4011, 0.3987, 0.8446], ["Ga", 0.7615, 0.105, 0.7989], ["Ga", 0.0829, 0.1349, 0.7605], ["O", 0.4575, 0.6673, 0.7927], ["Ga", 0.506, 0.5837, 0.386], ["O", 0.8444, 0.1968, 0.3181], ["Ga", 0.5951, 0.2546, 0.5114], ["Ga", 0.7497, 0.5823, 0.6957], ["Zn", 0.6791, 0.3186, 0.6267], ["O", 0.1796, 0.5386, 0.3937], ["O", 0.7424, 0.9548, 0.8366], ["O", 0.7703, 0.7308, 0.7971], ["O", 0.3985, 0.2987, 0.296], ["O", 0.2762, 0.3801, 0.5974], ["Zn", 0.5118, 0.8423, 0.8377], ["O", 0.6762, 0.4195, 0.8268], ["Zn", 0.4782, 0.6957, 0.6533], ["Zn", 0.9233, 0.4466, 0.5207], ["O", 0.4068, 0.1729, 0.7659], ["Zn", 0.1539, 0.3622, 0.4258], ["Ga", 0.0583, 0.6664, 0.2656], ["Zn", 0.7083, 0.5447, 0.5267], ["Ga", 0.8849, 0.1738, 0.604], ["O", 0.4434, 0.8666, 0.6693], ["O", 0.4025, 0.5645, 0.2269], ["O", 0.0313, 0.566, 0.4644], ["O", 0.7063, 0.9554, 0.5], ["Ga", 0.3944, 0.7679, 0.5492], ["O", 0.5257, 0.745, 0.5832], ["Ga", 0.5137, 0.2315, 0.3114], ["O", 0.9205, 0.0548, 0.5605], ["Zn", 0.9884, 0.4123, 0.815], ["O", 0.293, 0.1999, 0.6539], ["Zn", 0.03, 0.8633, 0.7407], ["Ga", 0.3642, 0.5356, 0.8453], ["O", 0.8025, 0.2687, 0.8334], ["O", 0.2339, 0.3947, 0.4928], ["O", 0.34, 0.8823, 0.3926], ["Zn", 0.6906, 0.4571, 0.418], ["Ga", 0.9356, 0.252, 0.7172], ["O", 0.0153, 0.2543, 0.6564], ["O", 0.4714, 0.0874, 0.4815], ["Ga", 0.8456, 0.3635, 0.3136], ["O", 0.9659, 0.1995, 0.7836], ["Zn", 0.1003, 0.7022, 0.5728], ["Ga", 0.2313, 0.3459, 0.6656], ["O", 0.9713, 0.5092, 0.2266], ["O", 0.1174, 0.1996, 0.3693], ["Ga", 0.8707, 0.8951, 0.8351], ["O", 0.9207, 0.8345, 0.8901], ["O", 0.4178, 0.6155, 0.3314], ["O", 0.0004, 0.5954, 0.8322], ["Ga", 0.579, 0.8835, 0.4483], ["O", 0.3205, 0.8581, 0.8429], ["Ga", 0.004, 0.7451, 0.4655], ["O", 0.9863, 0.9205, 0.4665], ["O", 0.0459, 0.7331, 0.3965], ["O", 0.9202, 0.6882, 0.301], ["Ga", 0.0074, 0.8306, 0.3495], ["Zn", 0.803, 0.9026, 0.6775], ["Ga", 0.5264, 0.6939, 0.2743], ["Ga", 0.0058, 0.5424, 0.3945], ["O", 0.1088, 0.6796, 0.6485], ["Zn", 0.0671, 0.0219, 0.5317], ["H", 0.1479, 0.8366, 0.1939], ["H", 0.154, 0.1759, 0.1906], ["H", 0.3356, 0.5851, 0.2114], ["H", 0.9379, 0.5222, 0.1947], ["H", 0.7393, 0.3088, 0.8314], ["H", 0.6467, 0.4268, 0.8604], ["H", 0.3768, 0.6958, 0.914], ["H", 0.848, 0.8013, 0.9151]]}, "structure_after_r2scan": {"lattice_angstrom": [[11.0, 0.0, 0.0], [-5.5, 9.526, 0.0], [0.0, 0.0, 26.586]], "sites_fractional": [["Mo", 0.2505, 0.7222, 0.0488], ["S", 0.9169, 0.3885, 0.9898], ["S", 0.9157, 0.3875, 0.1074], ["Mo", 0.4169, 0.0551, 0.0485], ["S", 0.0836, 0.7221, 0.9898], ["S", 0.084, 0.7223, 0.1072], ["Mo", 0.2508, 0.2222, 0.0489], ["S", 0.917, 0.8897, 0.9908], ["S", 0.9182, 0.8895, 0.1082], ["Mo", 0.4177, 0.5553, 0.0493], ["S", 0.0833, 0.2218, 0.9904], ["S", 0.0836, 0.2222, 0.1076], ["Mo", 0.584, 0.8884, 0.0491], ["S", 0.2495, 0.5539, 0.9909], ["S", 0.2501, 0.5555, 0.1078], ["Mo", 0.5833, 0.3885, 0.049], ["S", 0.2504, 0.0558, 0.9898], ["S", 0.251, 0.0551, 0.1074], ["Mo", 0.7512, 0.7225, 0.0497], ["S", 0.4171, 0.3892, 0.9901], ["S", 0.417, 0.3884, 0.108], ["Mo", 0.9166, 0.0553, 0.0493], ["S", 0.5854, 0.7219, 0.9908], ["S", 0.5841, 0.7222, 0.1083], ["Mo", 0.7499, 0.2217, 0.0486], ["S", 0.4176, 0.8883, 0.99], ["S", 0.417, 0.8888, 0.1076], ["Mo", 0.917, 0.5549, 0.0487], ["S", 0.5835, 0.2224, 0.9899], ["S", 0.5832, 0.2214, 0.1075], ["Mo", 0.084, 0.8892, 0.0487], ["S", 0.7502, 0.5556, 0.9904], ["S", 0.7505, 0.5546, 0.1079], ["Mo", 0.0827, 0.3883, 0.0492], ["S", 0.7503, 0.0548, 0.9901], ["S", 0.7498, 0.0555, 0.1078], ["Zn", 0.3542, 0.3304, 0.4829], ["O", 0.3959, 0.9255, 0.5752], ["Ga", 0.7145, 0.5589, 0.3041], ["O", 0.8021, 0.3838, 0.3883], ["Zn", 0.3718, 0.0062, 0.8059], ["Zn", 0.7776, 0.2158, 0.4244], ["Ga", 0.1656, 0.6855, 0.8186], ["O", 0.2561, 0.1441, 0.528], ["O", 0.3035, 0.5237, 0.6851], ["Zn", 0.2305, 0.5224, 0.7498], ["O", 0.1684, 0.9508, 0.3214], ["Ga", 0.3, 0.8918, 0.3265], ["O", 0.9753, 0.9888, 0.706], ["O", 0.6817, 0.3703, 0.2923], ["Zn", 0.4743, 0.3535, 0.7935], ["Zn", 0.3521, 0.2602, 0.5876], ["Ga", 0.3618, 0.1245, 0.7016], ["O", 0.9346, 0.1895, 0.4404], ["Zn", 0.2206, 0.7089, 0.4502], ["O", 0.3566, 0.41, 0.4125], ["O", 0.5535, 0.3848, 0.4802], ["O", 0.4731, 0.0452, 0.3042], ["Zn", 0.2932, 0.9866, 0.5291], ["O", 0.1931, 0.2884, 0.738], ["O", 0.1482, 0.8043, 0.5062], ["O", 0.6265, 0.5322, 0.3647], ["Zn", 0.2959, 0.3593, 0.2514], ["O", 0.6712, 0.6712, 0.2678], ["O", 0.7104, 0.9655, 0.6283], ["O", 0.5056, 0.1369, 0.6642], ["O", 0.5987, 0.7405, 0.424], ["O", 0.7409, 0.7347, 0.544], ["Ga", 0.5379, 0.0124, 0.6241], ["O", 0.1053, 0.8368, 0.2283], ["O", 0.5969, 0.7807, 0.7107], ["O", 0.9943, 0.4237, 0.7378], ["O", 0.0249, 0.9694, 0.8043], ["Ga", 0.2053, 0.5441, 0.3251], ["Zn", 0.5527, 0.9295, 0.7272], ["O", 0.5673, 0.4921, 0.7348], ["Zn", 0.8001, 0.881, 0.2931], ["O", 0.6113, 0.0299, 0.4045], ["Ga", 0.2403, 0.7941, 0.69], ["Zn", 0.633, 0.0201, 0.3267], ["O", 0.2014, 0.6045, 0.5611], ["Ga", 0.0118, 0.1975, 0.3118], ["O", 0.7335, 0.1041, 0.7281], ["O", 0.4209, 0.6771, 0.8924], ["Ga", 0.1656, 0.4204, 0.5552], ["Zn", 0.3051, 0.2596, 0.3646], ["O", 0.2028, 0.9373, 0.7048], ["O", 0.9106, 0.6489, 0.7378], ["O", 0.8735, 0.8869, 0.3634], ["O", 0.7676, 0.7089, 0.6569], ["O", 0.7954, 0.6211, 0.4619], ["O", 0.5384, 0.9857, 0.7951], ["O", 0.2216, 0.186, 0.2127], ["Zn", 0.9648, 0.0374, 0.4138], ["O", 0.7859, 0.4462, 0.6738], ["O", 0.6212, 0.8777, 0.2849], ["Ga", 0.4489, 0.0545, 0.4157], ["Ga", 0.9712, 0.5469, 0.6985], ["O", 0.971, 0.0461, 0.2718], ["Zn", 0.8629, 0.1459, 0.5078], ["O", 0.9691, 0.3177, 0.5575], ["O", 0.0018, 0.5089, 0.3211], ["O", 0.7009, 0.1726, 0.5971], ["O", 0.3962, 0.7712, 0.4815], ["O", 0.8751, 0.5689, 0.562], ["Ga", 0.5818, 0.6571, 0.7597], ["Zn", 0.7596, 0.7811, 0.4678], ["Zn", 0.8234, 0.6058, 0.8229], ["Zn", 0.8671, 0.7267, 0.5968], ["O", 0.2047, 0.6966, 0.7493], ["O", 0.7485, 0.2727, 0.492], ["O", 0.2302, 0.7181, 0.2944], ["O", 0.4636, 0.2081, 0.3829], ["O", 0.1495, 0.3754, 0.2899], ["O", 0.0574, 0.8887, 0.591], ["Zn", 0.0988, 0.9951, 0.6504], ["O", 0.1762, 0.5103, 0.8252], ["Ga", 0.6973, 0.8684, 0.5663], ["Zn", 0.1299, 0.0175, 0.2558], ["O", 0.5527, 0.3221, 0.5736], ["O", 0.3811, 0.3837, 0.8482], ["Ga", 0.7408, 0.0926, 0.8019], ["Ga", 0.063, 0.1213, 0.7639], ["O", 0.4395, 0.6515, 0.7952], ["Ga", 0.4936, 0.5786, 0.3871], ["O", 0.8319, 0.1885, 0.3208], ["Ga", 0.5788, 0.2456, 0.5139], ["Ga", 0.7369, 0.5701, 0.7013], ["Zn", 0.661, 0.3078, 0.6297], ["O", 0.1643, 0.531, 0.3942], ["O", 0.7237, 0.9434, 0.8414], ["O", 0.7575, 0.7285, 0.7878], ["O", 0.3843, 0.2906, 0.2975], ["O", 0.2567, 0.3674, 0.5998], ["Zn", 0.4931, 0.8272, 0.8397], ["O", 0.6573, 0.4161, 0.8329], ["Zn", 0.4536, 0.6834, 0.6542], ["Zn", 0.9098, 0.4388, 0.5223], ["O", 0.3902, 0.16, 0.7692], ["Zn", 0.14, 0.356, 0.4273], ["Ga", 0.0474, 0.6638, 0.2661], ["Zn", 0.6936, 0.5362, 0.5284], ["Ga", 0.8663, 0.1619, 0.6069], ["O", 0.4231, 0.8573, 0.6709], ["O", 0.3925, 0.5619, 0.2271], ["O", 0.0157, 0.5583, 0.4653], ["O", 0.6921, 0.946, 0.5018], ["Ga", 0.3761, 0.7571, 0.5505], ["O", 0.507, 0.7341, 0.5845], ["Ga", 0.5007, 0.225, 0.313], ["O", 0.9045, 0.0454, 0.563], ["Zn", 0.9672, 0.4033, 0.8174], ["O", 0.2724, 0.1874, 0.6569], ["Zn", 0.005, 0.8469, 0.7448], ["Ga", 0.3437, 0.5205, 0.8472], ["O", 0.7819, 0.2573, 0.8361], ["O", 0.214, 0.3807, 0.4948], ["O", 0.3239, 0.8757, 0.3947], ["Zn", 0.6748, 0.4499, 0.4201], ["Ga", 0.9155, 0.2385, 0.7202], ["O", 0.9965, 0.2412, 0.6594], ["O", 0.4556, 0.0792, 0.4832], ["Ga", 0.8293, 0.3531, 0.3176], ["O", 0.944, 0.1842, 0.7863], ["Zn", 0.085, 0.6947, 0.5756], ["Ga", 0.2118, 0.3321, 0.6685], ["O", 0.977, 0.5208, 0.2211], ["O", 0.1052, 0.194, 0.3711], ["Ga", 0.8436, 0.877, 0.8332], ["O", 0.8563, 0.7595, 0.8809], ["O", 0.4045, 0.6097, 0.3324], ["O", 0.9823, 0.5858, 0.8352], ["Ga", 0.564, 0.8759, 0.4501], ["O", 0.3017, 0.8452, 0.8466], ["Ga", 0.988, 0.7378, 0.4669], ["O", 0.9712, 0.9133, 0.4681], ["O", 0.0295, 0.7259, 0.3976], ["O", 0.908, 0.683, 0.3016], ["Ga", 0.9951, 0.8259, 0.3502], ["Zn", 0.7822, 0.8874, 0.6803], ["Ga", 0.5148, 0.6889, 0.2757], ["Ga", 0.9922, 0.5367, 0.3952], ["O", 0.0941, 0.6672, 0.6508], ["Zn", 0.0501, 0.0106, 0.5348], ["H", 0.118, 0.8276, 0.1929], ["H", 0.1495, 0.1759, 0.1895], ["H", 0.3243, 0.5816, 0.2121], ["H", 0.9407, 0.5408, 0.1912], ["H", 0.7193, 0.2976, 0.8354], ["H", 0.6183, 0.4156, 0.8656], ["H", 0.3518, 0.6838, 0.9127], ["H", 0.7821, 0.7263, 0.9055]]}, "definitions": "The barrier for holes is the channel's valence edge less the insulator's, and that for electrons is the insulator's conduction edge less the channel's. By our own rule, the glass's valence edge passes over one filled level for every 20 anions, which in oxides usually puts it 0.2 to 0.7 eV under the highest, and with nitrogen can put it further. Its conduction edge passes over up to as many empty levels that are spread over fewer than ten atoms.", "run_times": ["r²SCAN and HSE06 on the channel in our DFT code, 2 runs (3 to 12 atoms): 8 to 30 s each on 16 vCPUs (AMD EPYC, Intel Xeon).", "melt, quench and vibrations of the glass with PET-MAD, 6 runs (135 atoms): 3,164 to 4,138 s each on 4 vCPUs (AMD EPYC).", "r²SCAN relaxation of the glass in our DFT code, 6 runs (135 atoms): 243 to 547 s each on 16 vCPUs (AMD EPYC, Intel Xeon).", "levels of the glass in our DFT code, once with HSE06 and twice with dielectric-dependent PBE0, 6 runs (135 atoms): 527 to 1,126 s each on 16 vCPUs (AMD EPYC, Intel Xeon).", "melt and quench of the film with PET-MAD, 16 runs (156 atoms): 2,494 to 3,147 s each on 4 vCPUs (AMD EPYC, Intel Xeon).", "relaxation of the sheet on the film with PET-MAD and D3, 16 runs (192 atoms): 494 to 1,355 s each on 4 vCPUs (AMD EPYC, Intel Xeon).", "r²SCAN+rVV10 relaxation of the stack in our DFT code, 16 runs (192 atoms): 72 to 145 s each on 16 vCPUs (AMD EPYC, Intel Xeon)."]}